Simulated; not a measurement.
{"formula": "La4IrSn2", "space_group": "C2/m", "property": "electric field gradients and quadrupole couplings", "method": {"name": "r²SCAN", "program": "dft", "known_error": "These runs use's own PAW data, which differ from the ground state's."}, "notes": ["The gradients are for atoms at rest. Vzz is the tensor's principal value of largest size. A coupling is the size of eQVzz/h, for the isotope's tabulated quadrupole moment Q (Stone, IAEA, INDC(NDS)-0833, 2021). A site's number counts its element's sites in the structure's order.", "Spin–orbit coupling is left out, which can move the gradients at and beside Ir and Sn. In our tests it moved some heavy elements' by next to nothing, and Bi's in Bi₂Se₃ by over half."], "caution": "Some of these results are doubtful; see the notes after them.", "values": {"sites": {"La1": {"Vzz_1e21_V_per_m2": -3.07, "asymmetry": 0.56, "isotope": "139La", "quadrupole_coupling_size_MHz": 15.3, "highest_NQR_line_MHz": 3.17}, "La2": {"Vzz_1e21_V_per_m2": 13.0, "asymmetry": 0.37, "isotope": "139La", "quadrupole_coupling_size_MHz": 64.8, "highest_NQR_line_MHz": 13.7}, "Ir": {"Vzz_1e21_V_per_m2": 46.1, "asymmetry": 0.22, "Vzz_axis": "towards a neighbouring La", "isotope": "191Ir", "quadrupole_coupling_size_MHz": 910, "highest_NQR_line_MHz": 459}, "Sn": {"Vzz_1e21_V_per_m2": 19.9, "asymmetry": 0.12}}}, "structure": {"cell": {"a": 11.928, "b": 4.78, "c": 8.912, "beta": 120.32}, "sites": [["La", "4i", 0.0729, 0, 0.3451], ["La", "4i", 0.3252, 0, 0.9413], ["Ir", "2a", 0, 0, 0], ["Sn", "4i", 0.3622, 0, 0.3498]], "relaxed_in": "r²SCAN", "starting_structure": "a calculated one from the Alexandria database"}, "ground_state": {"method": "r²SCAN", "program": "dft", "energy_above_hull_meV_per_atom": 38, "magnetic_order": "none"}, "notes_on_the_results": {"notes": ["By Löwdin's projections in the DFT code, Ir's d orbitals hold 8.03 electrons, and dxy + dx²−y² − (dxz + dyz)/2 − dz² is +0.08, with z along the axis of Vzz. These counts move charge from anions to cations, so they compare only between sites with like neighbours, and to about 0.03 electron. A positive imbalance makes Vzz more positive, but uneven p orbitals, which aren't counted, often outweigh it.", "The gradient at Ir is less sure than the known error says.", "At La1, La2 and Sn, a coarser mesh of k-points may change the gradient by up to a quarter, or by 0.04 × 10²¹ V/m² where it is small."]}, "run_times": {"this_property": ["r²SCAN single point with electric field gradients (7 atoms, 1,920 k-points): 2.5 min on 16 vCPUs (Intel Xeon).", "r²SCAN single point with electric field gradients on a coarser k-mesh as a check (7 atoms, 972 k-points): 89 s on 4 vCPUs (Intel Xeon).", "r²SCAN single point (7 atoms, 450 k-points): 17 s on 16 vCPUs (AMD EPYC).", "Together these used 51 vCPU-minutes."]}}